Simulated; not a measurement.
{"formula": "SrHfO3", "space_group": "I4/mcm", "property": "surface energy and band edges", "of": {"face": "(1 0 0)", "termination": "O, with SrHfO at 1.12 Å beneath it as cut"}, "method": {"name": "r²SCAN on a slab, with HSE06 for the band edges that are marked so", "program": "dft", "known_error": "In our tests on ten faces, ionisation energies were on average 0.4 eV off in HSE06 and 0.8 in r²SCAN, and up to 1.1 and 1.7 too low (MgO), and seven faces' affinities 0.3 and 0.4 eV off on average, and up to 0.9 and 1.2; the surface energy is untested."}, "notes": ["The band edges are the crystal's own, and leave out the face's states in the gap.", "The slab is bare and stoichiometric. A learned potential (PET-OMat) chose its cut and starting positions, from which r²SCAN relaxed it, with its middle held. A reconstruction may have been missed.", "The remaining notes are on the crystal's structure and ground state.", "A real form can lie above another if it is made at high pressure or temperature. DFT can also misrank two forms, as r²SCAN puts rutile above anatase, and hcp Co above bcc.", "The gap in r²SCAN is typically 20 to 30% too narrow, by our tests.", "With spin–orbit coupling a gap in r²SCAN is usually too narrow, so it needn't be nearer the real one than the gap without."], "caution": "The crystal's structure or ground state is in some doubt; see the notes after the results.", "values": {"surface_energy_J_per_m2": 1.39, "ionisation_energy_eV": 6.52, "electron_affinity_eV": 1.82, "ionisation_energy_hse06_eV": 7.18, "electron_affinity_hse06_eV": 1.46, "gap_at_face_eV": 4.43, "filled_surface_states_above_valence_top_eV": 0.27, "tensile_surface_stress_averaged_over_directions_N_per_m": 0.5, "outer_atoms_move_out_from_slab_middle_A": {"O": -0.17}}, "structure": {"cell": {"a": 5.743, "c": 8.294}, "sites": [["Sr", "4b", 0, 0.5, 0.25], ["Hf", "4c", 0, 0, 0], ["O", "4a", 0, 0, 0.25], ["O", "8h", 0.1959, 0.6959, 0]], "relaxed_in": "r²SCAN", "starting_structure": "a calculated one from the Materials Project", "slab": {"atoms": 60, "thickness_A": 17.2, "surface_cell": {"a": 5.74, "b": 8.29, "gamma": 90.0}}}, "ground_state": {"method": "r²SCAN", "program": "dft", "energy_above_hull_meV_per_atom": 7, "magnetic_order": "none"}, "notes_on_the_results": {"notes": ["The cut breaks 8.4 Hf–O (2.08 Å) and 8.4 Sr–O (2.87 Å) bonds per nm², besides 16.8 Sr–O (3.22 Å) contacts, for the two new faces together.", "The values leave out spin–orbit coupling, which takes the crystal's gap from 4.70 to 4.58 eV, and can move both band edges.", "The remaining notes are on the crystal's structure and ground state.", "The crystal lies 7 meV per atom above another structure of this formula, one from the Materials Project in space group Pnma."]}, "run_times": {"this_property": ["The learned potential PET-OMat, first guess at the structure, which DFT may not use (10 atoms): 10 s on 4 vCPUs (Intel Xeon).", "The learned potential PET-OMat, screening and relaxations of candidate slabs, 3 runs (at most 128 atoms): from 47 s (1 face) to 11 min (12 faces) on 16 vCPUs (AMD EPYC), summing to 14 min.", "r²SCAN single point, 3 runs (cell with vacuum): from 29 s to 51 s (both of those: 50 atoms, 16 k-points) on 16 vCPUs (AMD EPYC), summing to 2.1 min.", "r²SCAN single point, 11 runs: from 8 s (10 atoms, 96 k-points) to 4.9 min (50 atoms, 16 k-points, cell with vacuum) on 4 vCPUs (Intel Xeon), summing to 15 min.", "r²SCAN relaxation in a fixed cell, 6 runs (cell with vacuum): from 37 s (30 atoms, 9 k-points, 5 steps) to 2.5 min (50 atoms, 9 k-points, 5 steps) on 16 vCPUs, summing to 8.3 min.", "r²SCAN single point with band energies, 3 runs (cell with vacuum): from 74 s (50 atoms, 16 k-points, bands at 17 k-points) to 2.9 min (60 atoms, 12 k-points, bands at 22 k-points) on 16 vCPUs, summing to 6.2 min.", "r²SCAN single point with band energies (10 atoms, 75 k-points, bands at 1 k-point): 5 s on 4 vCPUs (AMD EPYC).", "HSE06 single point with band energies (10 atoms, 75 k-points, bands at 2 k-points): 26 s on 16 vCPUs (AMD EPYC).", "HSE06 single point, 3 runs (cell with vacuum): from 2.6 min (30 atoms, 9 k-points) to 4.5 min (40 atoms, 6 k-points) on 16 vCPUs, summing to 11 min.", "Together these used 12 vCPU-hours.", "These runs were for 3 cuts of its faces together."]}}